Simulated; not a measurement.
{"formula": "BaTeSe3", "space_group": "Pnma", "property": "Bader charges", "method": {"name": "r²SCAN+rVV10, with Bader's analysis of the density", "program": "our DFT code", "known_error": "In our tests on over 100 crystals, our DFT code's and VASP's mean charges of an element differed by 0.01 e in the median, and by about 0.3 e at most, in perchlorates, where our DFT code's match a calculation with all the electrons."}, "notes": ["A Bader charge is not an oxidation state: in a salt it's usually smaller, and in an alloy it also counts how the atoms share the space.", "Our own script averages the atoms' charges, and gives any maximum of the density on a bond between two like atoms of a non-metal or metalloid to those atoms.", "The values leave out spin–orbit coupling.", "The remaining notes are on the crystal's structure and ground state.", "The gap in r²SCAN+rVV10 is typically 20 to 30% too narrow, by our tests."], "values": {"mean_charges_e": {"Ba": 1.51, "Te": 0.8, "Se": -0.77}, "mean_basin_volumes_Å3": {"Ba": 28.7, "Te": 24.5, "Se": 34.3}}, "structure": {"cell": {"a": 7.561, "b": 7.218, "c": 11.449}, "sites": [["Ba", "4c", 0.2459, 0.25, 0.0868], ["Te", "4c", 0.4714, 0.25, 0.7547], ["Se", "4c", 0.1372, 0.25, 0.5533], ["Se", "8d", 0.1304, 0.5168, 0.8441]], "relaxed_in": "r²SCAN+rVV10", "starting_structure": "a calculated one from the Alexandria database"}, "ground_state": {"method": "r²SCAN+rVV10", "program": "our DFT code", "energy_above_hull_meV_per_atom": 0, "magnetic_order": "none"}, "run_times": {"this_property": ["Our DFT code, r²SCAN+rVV10 single point with Bader charges (20 atoms, 72 k-points): 24 s on 16 vCPUs (AMD EPYC)."]}}